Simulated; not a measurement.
{"material": "amorphous Ho₀.₉Si₀.₁O₁.₅₅ on GaN", "family": "amorphous insulators on GaN and silicon carbide", "design": {"channel": "GaN", "host": "Ho", "guest": "Si", "share": 0.1, "nitrogen": 0}, "what": "one cell of amorphous Ho₀.₉Si₀.₁O₁.₅₅", "formula": "Ho36O62Si4", "method": "Quenched from the melt with the learned potential PET-MAD, which also gave the vibrations, and relaxed with its cell in r²SCAN (our DFT code). The gap with vibrations is from one snapshot, so its difference from the gap at rest is noisy. A gap is at Γ. It passes over one filled level for every 20 anions, and up to as many empty ones that are spread over fewer than ten atoms. The optical permittivity is from r²SCAN in VASP.", "check_against_measurements": {"summary": "Barriers for holes were compared with 18 photoemission values from three groups, mostly of simple oxides on GaN. A change of insulator within one group's values was 0.63 eV off, against 1.03 eV for predicting no change, but among the metal oxides alone it was hardly better than predicting no change. Barriers for electrons failed the same check (1.6 eV off, no better than no change), and oxynitrides, the interface's own dipole and the other properties are unchecked.", "properties": {"barrier for holes": {"bar": "missed, with an error in a change of 0.63 eV, where 0.5 was allowed and predicting no change gives 1.03", "least_change_taken_as_resolved": "0.65 eV"}}, "failed": {"barrier for electrons": "an error in a change of 1.63 eV, against a bar of 0.50 and 1.60 for predicting no change"}}, "known_limit": "Against 12 measured cases on GaN and SiC, ten of this method's conduction edges were within about 0.8 eV, as often high as low. MgO's was about 3 eV too low, and that of an oxide of Al and Ti 1.5 eV too high. So a change in the barrier for electrons between insulators was no better than predicting none. Where our DFT code holds a lanthanide's 4f shell in the core, it uses pslibrary's PAW files with an added f projector. That projector was set by agreement with VASP, so a repeat in VASP isn't wholly independent.", "caveats": ["The learned potential treated Ho as Y. DFT has Ho with its 4f shell in the core, so the edges leave out any 4f levels.", "By our own rule, a cell is partly crystallised if its cations' strongest Bragg peak is over half a perfect crystal's. Glassy ones have 0.15 to 0.4 of it, and some lie between.", "The hybrid's gaps of these glasses can miss those of real films by about 2 eV either way. Silica's is 9.9 eV against a measured 8.9 (Afanas'ev and Stesmans, 2000), and MgO's barriers on GaN are 2.3 eV for holes and 0.1 for electrons, against a measured 1.2 and 2.8 (Supardan and colleagues, 2019)."], "quench_ps": 13.8, "partly_crystallised": false, "density_g_cm3": 8.007, "optical_permittivity_zz": 3.675, "gap_ev": {"r2scan": 3.851, "hse06": 4.843, "dielectric_dependent_pbe0": 5.772, "dielectric_dependent_pbe0_with_vibrations": 5.555}, "cations": {"Ho": {"anions_around": 6.333, "median_bond_angstrom": 2.271}, "Si": {"anions_around": 4.0, "median_bond_angstrom": 1.629}}, "largest_force_left_ev_angstrom": 0.027, "structure_from_learned_potential": {"lattice_angstrom": [[11.479, 0.0, 0.0], [0.0, 11.479, 0.0], [0.0, 0.0, 11.479]], "sites_fractional": [["O", 0.1004, 0.7132, 0.0769], ["Ho", 0.0509, 0.1679, 0.2773], ["Ho", 0.3136, 0.1778, 0.7631], ["Ho", 0.8056, 0.0571, 0.0706], ["O", 0.1416, 0.8823, 0.8499], ["O", 0.4973, 0.4149, 0.2507], ["O", 0.0482, 0.6228, 0.6875], ["Ho", 0.1197, 0.9868, 0.0125], ["Ho", 0.3396, 0.8633, 0.7902], ["Ho", 0.1112, 0.6883, 0.8567], ["O", 0.6532, 0.2656, 0.4301], ["O", 0.9589, 0.35, 0.7441], ["Ho", 0.0293, 0.7242, 0.5277], ["Ho", 0.8475, 0.3669, 0.1142], ["O", 0.3614, 0.806, 0.9779], ["O", 0.7062, 0.8985, 0.0498], ["O", 0.926, 0.7535, 0.8898], ["O", 0.5675, 0.1154, 0.0933], ["Ho", 0.3097, 0.252, 0.4394], ["O", 0.6613, 0.5727, 0.9446], ["Ho", 0.3248, 0.4168, 0.163], ["Ho", 0.5734, 0.7961, 0.3039], ["O", 0.9376, 0.4149, 0.5053], ["O", 0.3065, 0.6543, 0.7996], ["O", 0.2887, 0.4333, 0.3485], ["Ho", 0.0478, 0.8243, 0.2491], ["O", 0.6693, 0.6804, 0.1877], ["Ho", 0.4547, 0.5189, 0.4134], ["O", 0.1947, 0.0737, 0.363], ["Ho", 0.6103, 0.9945, 0.7551], ["O", 0.9236, 0.5575, 0.1068], ["O", 0.8693, 0.7822, 0.2206], ["Ho", 0.6012, 0.5162, 0.134], ["O", 0.9782, 0.3457, 0.2536], ["O", 0.3105, 0.0637, 0.067], ["O", 0.6926, 0.1045, 0.894], ["O", 0.4166, 0.5713, 0.0741], ["Ho", 0.4691, 0.6601, 0.9083], ["O", 0.7634, 0.8961, 0.6891], ["O", 0.34, 0.5992, 0.5473], ["O", 0.9962, 0.0131, 0.1645], ["Si", 0.5301, 0.9575, 0.5113], ["Ho", 0.0471, 0.2583, 0.5935], ["O", 0.7545, 0.4579, 0.2706], ["Si", 0.2738, 0.1956, 0.04], ["O", 0.7928, 0.1983, 0.2128], ["Ho", 0.5842, 0.2611, 0.6076], ["O", 0.2242, 0.1537, 0.5991], ["O", 0.7286, 0.1445, 0.6591], ["Ho", 0.8283, 0.0284, 0.5455], ["O", 0.7238, 0.5772, 0.7203], ["O", 0.1578, 0.5217, 0.1742], ["Ho", 0.1406, 0.9941, 0.5289], ["O", 0.206, 0.8909, 0.1696], ["O", 0.4366, 0.9292, 0.409], ["O", 0.9259, 0.2714, 0.9733], ["O", 0.5158, 0.5148, 0.7838], ["O", 0.6549, 0.347, 0.0694], ["O", 0.3759, 0.2884, 0.0106], ["Ho", 0.814, 0.6294, 0.3306], ["O", 0.5097, 0.8511, 0.6067], ["O", 0.129, 0.2924, 0.4279], ["O", 0.0946, 0.5195, 0.9566], ["O", 0.1876, 0.1753, 0.925], ["O", 0.4582, 0.8749, 0.1783], ["Ho", 0.5897, 0.238, 0.2411], ["Ho", 0.3326, 0.7742, 0.4871], ["Ho", 0.8964, 0.5133, 0.6602], ["Ho", 0.5641, 0.243, 0.9401], ["O", 0.9761, 0.8984, 0.5703], ["O", 0.9669, 0.1024, 0.6838], ["Ho", 0.8276, 0.3094, 0.3835], ["Ho", 0.8457, 0.1961, 0.81], ["O", 0.4255, 0.0303, 0.8384], ["Ho", 0.6826, 0.7337, 0.6069], ["O", 0.6193, 0.6588, 0.4385], ["Ho", 0.0826, 0.3435, 0.8882], ["O", 0.1953, 0.2536, 0.1427], ["O", 0.1585, 0.8236, 0.4157], ["Ho", 0.3401, 0.0141, 0.2544], ["Si", 0.6541, 0.5009, 0.8185], ["O", 0.4168, 0.1803, 0.3024], ["Ho", 0.5153, 0.9468, 0.0141], ["O", 0.6598, 0.9324, 0.454], ["O", 0.405, 0.6902, 0.3191], ["O", 0.4737, 0.2642, 0.7663], ["O", 0.4319, 0.3714, 0.5456], ["O", 0.6965, 0.3658, 0.8118], ["O", 0.9339, 0.0295, 0.9247], ["Ho", 0.3158, 0.7367, 0.1447], ["O", 0.8461, 0.6665, 0.5307], ["O", 0.5476, 0.825, 0.8437], ["O", 0.0127, 0.6391, 0.3569], ["Ho", 0.9417, 0.9098, 0.7816], ["Ho", 0.8037, 0.7374, 0.0452], ["Ho", 0.3464, 0.4828, 0.6945], ["O", 0.9378, 0.1495, 0.4423], ["O", 0.5127, 0.0775, 0.5828], ["Si", 0.0621, 0.5759, 0.085], ["O", 0.2118, 0.3517, 0.743], ["O", 0.2556, 0.8829, 0.6234], ["Ho", 0.0936, 0.461, 0.3511]]}, "structure_after_r2scan": {"lattice_angstrom": [[11.105, -0.027, -0.193], [-0.027, 11.392, -0.064], [-0.193, -0.064, 11.548]], "sites_fractional": [["O", 0.0972, 0.7154, 0.0818], ["Ho", 0.0454, 0.1688, 0.2762], ["Ho", 0.3127, 0.176, 0.7639], ["Ho", 0.7984, 0.0566, 0.0691], ["O", 0.1385, 0.883, 0.8506], ["O", 0.5018, 0.4179, 0.2509], ["O", 0.0517, 0.6249, 0.6956], ["Ho", 0.1177, 0.9893, 0.0106], ["Ho", 0.3318, 0.8587, 0.7843], ["Ho", 0.111, 0.6901, 0.8657], ["O", 0.6592, 0.2608, 0.4325], ["O", 0.9574, 0.3509, 0.7489], ["Ho", 0.0401, 0.7276, 0.5349], ["Ho", 0.8544, 0.3664, 0.1185], ["O", 0.3504, 0.8004, 0.9737], ["O", 0.7025, 0.8943, 0.0469], ["O", 0.9228, 0.7535, 0.8907], ["O", 0.583, 0.1129, 0.0925], ["Ho", 0.3156, 0.2459, 0.4394], ["O", 0.6614, 0.5749, 0.9442], ["Ho", 0.3234, 0.4148, 0.1626], ["Ho", 0.572, 0.7941, 0.304], ["O", 0.941, 0.4161, 0.514], ["O", 0.3038, 0.6545, 0.7913], ["O", 0.2954, 0.4214, 0.3443], ["Ho", 0.0464, 0.8332, 0.2473], ["O", 0.6662, 0.679, 0.1909], ["Ho", 0.4542, 0.5186, 0.4119], ["O", 0.1973, 0.0795, 0.3605], ["Ho", 0.6033, 0.9999, 0.7537], ["O", 0.9202, 0.5557, 0.1031], ["O", 0.8664, 0.7794, 0.2217], ["Ho", 0.6009, 0.5158, 0.1322], ["O", 0.9882, 0.3518, 0.2606], ["O", 0.3205, 0.0617, 0.0617], ["O", 0.6937, 0.103, 0.8938], ["O", 0.4133, 0.5701, 0.0717], ["Ho", 0.4651, 0.6591, 0.9076], ["O", 0.7587, 0.8996, 0.6897], ["O", 0.3131, 0.5961, 0.531], ["O", 0.9914, 0.0132, 0.1615], ["Si", 0.5283, 0.959, 0.507], ["Ho", 0.0546, 0.2621, 0.6021], ["O", 0.7592, 0.457, 0.2753], ["Si", 0.278, 0.1935, 0.0367], ["O", 0.8066, 0.1994, 0.2173], ["Ho", 0.5897, 0.2646, 0.6102], ["O", 0.2313, 0.1483, 0.5978], ["O", 0.73, 0.1436, 0.6641], ["Ho", 0.8263, 0.0314, 0.5468], ["O", 0.7177, 0.5766, 0.7184], ["O", 0.1609, 0.527, 0.1835], ["Ho", 0.1338, 0.9979, 0.5225], ["O", 0.2045, 0.8963, 0.1634], ["O", 0.4311, 0.9291, 0.4031], ["O", 0.9325, 0.2747, 0.9769], ["O", 0.5062, 0.51, 0.7843], ["O", 0.6602, 0.3468, 0.0728], ["O", 0.3809, 0.2895, 0.0091], ["Ho", 0.8151, 0.6313, 0.3368], ["O", 0.5034, 0.8535, 0.6011], ["O", 0.1345, 0.2985, 0.4408], ["O", 0.1025, 0.5203, 0.9636], ["O", 0.1871, 0.1733, 0.9208], ["O", 0.457, 0.873, 0.1748], ["Ho", 0.5959, 0.2414, 0.2407], ["Ho", 0.3288, 0.7757, 0.4814], ["Ho", 0.8975, 0.5165, 0.6638], ["Ho", 0.57, 0.2429, 0.9402], ["O", 0.9701, 0.8984, 0.5683], ["O", 0.9734, 0.1021, 0.6867], ["Ho", 0.8349, 0.3123, 0.3867], ["Ho", 0.8526, 0.191, 0.8134], ["O", 0.418, 0.0254, 0.8367], ["Ho", 0.6838, 0.7352, 0.6084], ["O", 0.6169, 0.659, 0.4404], ["Ho", 0.0861, 0.3461, 0.8909], ["O", 0.1964, 0.2483, 0.138], ["O", 0.1555, 0.8339, 0.4087], ["Ho", 0.3401, 0.0158, 0.2504], ["Si", 0.6508, 0.5011, 0.8182], ["O", 0.4211, 0.1832, 0.2952], ["Ho", 0.5092, 0.9457, 0.012], ["O", 0.6606, 0.9316, 0.4529], ["O", 0.4006, 0.6891, 0.3168], ["O", 0.4851, 0.2445, 0.7644], ["O", 0.4345, 0.3779, 0.5484], ["O", 0.6963, 0.3661, 0.8149], ["O", 0.9317, 0.0296, 0.922], ["Ho", 0.3122, 0.7358, 0.1418], ["O", 0.8496, 0.668, 0.5375], ["O", 0.5401, 0.8241, 0.8406], ["O", 0.0145, 0.6403, 0.3661], ["Ho", 0.9418, 0.9084, 0.78], ["Ho", 0.8006, 0.7335, 0.0452], ["Ho", 0.3336, 0.49, 0.6843], ["O", 0.9467, 0.1444, 0.4453], ["O", 0.5112, 0.0815, 0.5753], ["Si", 0.0628, 0.5764, 0.0895], ["O", 0.2089, 0.3494, 0.7388], ["O", 0.233, 0.8652, 0.6198], ["Ho", 0.1048, 0.4666, 0.3619]]}, "run_times": ["r²SCAN and HSE06 on the channel's crystal in our DFT code (4 atoms): 11 s on 16 vCPUs (Intel Xeon).", "melt, quench and vibrations of the glass with PET-MAD, 6 runs (102 atoms): 1,659 to 2,259 s each on 4 vCPUs (AMD EPYC).", "r²SCAN relaxation of the glass in our DFT code, 6 runs (102 atoms): 188 to 782 s each on 16 vCPUs (AMD EPYC, Intel Xeon).", "levels of the glass in our DFT code, once with HSE06 and twice with dielectric-dependent PBE0, 6 runs (102 atoms): 270 to 829 s each on 16 vCPUs (AMD EPYC, Intel Xeon).", "melt and quench of the insulator on the channel with PET-MAD, 10 runs (279 atoms): 706 to 2,506 s each on 16 vCPUs (AMD EPYC, Intel Xeon).", "r²SCAN relaxation of the stack in our DFT code, 10 runs (369 atoms): 533 to 1,353 s each on 16 vCPUs (AMD EPYC, Intel Xeon)."]}